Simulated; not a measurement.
{"formula": "Ba2Pd2Zn15", "space_group": "R-3m", "property": "orbital make-up of the electronic states", "method": {"name": "r²SCAN, with Löwdin's projections of the states", "program": "our DFT code", "known_error": "In our tests on 61 crystals, our DFT code and VASP agreed within 0.05 eV on a centre and 1 point on a share nine times in ten, but another choice of orbitals often changes a share by 10 to 60% of itself, and typically moves a centre by 0.1 eV, or by 0.3 for an early metal's d and 0.7 for a metal's p."}, "notes": ["Our DFT code projects the states on free atoms' orbitals, made orthogonal by Löwdin's method, and our own script averages over energy, so counts and shares are approximate.", "A shell's centre is the mean energy of the middle 80% of its filled states, over all its element's atoms, and its marks are the means around their 10% and 90% points. Its count includes its share of the bonds, so a formally empty shell has one too.", "In our tests against measurement (in arXiv:1505.05245 and arXiv:2007.11150), r²SCAN put the d states of Zn and Cd 1.6 to 3.2 eV too high.", "Energies are from the Fermi level, and states are counted down to −12 eV, or −17 for Ba 5p and Zn 3d. A shell may have gaps between its marks, so its centre is a mean and needn't be a level. Weight in a distant band can pull a mark far out, and the centre too.", "Densities of states are of both spins, and are converged to about 5%, except beside narrow peaks and in dips. Those at the Fermi level are averaged over about 0.1 eV, so beside a steep edge they take in its tail.", "The empty d shell of Ba is projected on for the shares, and not for the counts.", "The d shell of Ba is wide enough to take in part of the neighbours' states, so its weight at the Fermi level can be too high.", "These states are calculated without spin–orbit coupling, which would split Ba 5p."], "caution": "Some of these results are doubtful; see the notes after them.", "structure": {"cell": {"a": 9.258, "c": 13.383}, "sites": [["Ba", "6c", 0, 0, 0.3454], ["Pd", "6c", 0, 0, 0.1071], ["Zn", "9d", 0.5, 0, 0.5], ["Zn", "18f", 0.2749, 0, 0], ["Zn", "18h", 0.1617, 0.8383, 0.1748]], "relaxed_in": "r²SCAN", "starting_structure": "a calculated one from the Alexandria database"}, "values": {"filled_shells": {"Ba 5p": {"electrons_per_atom": 6.0, "centre_eV": -13.16, "lower_mark_eV": -13.3, "upper_mark_eV": -12.3}, "Pd 4d": {"electrons_per_atom": 9.6, "centre_eV": -2.93, "lower_mark_eV": -4.7, "upper_mark_eV": -1.7}, "Zn 3d": {"electrons_per_atom": 10.0, "centre_eV": -7.51, "lower_mark_eV": -8.1, "upper_mark_eV": -7.0}}, "states_at_the_fermi_level_per_eV_per_atom": 0.29, "mean_states_per_eV_per_atom_in_ranges_from_the_fermi_level": {"−1.5 to 0 eV": 0.37, "−0.3 to 0 eV": 0.39, "0 to 0.3 eV": 0.35, "0 to 1.5 eV": 0.28}, "shares_at_the_fermi_level_percent": {"Ba 5d": 28, "Pd 4d": 6, "Zn 3d": 2, "the rest": 65}, "states_at_the_fermi_level_per_eV_per_atom_of_its_element": {"Ba 5d": 0.78, "Pd 4d": 0.16, "Zn 3d": 0.006}}, "ground_state": {"method": "r²SCAN", "program": "our DFT code", "energy_above_hull_meV_per_atom": 71, "magnetic_order": "none"}, "notes_on_the_results": {"notes": ["Within 1.5 eV of the Fermi level the density of states, per eV and atom and averaged over about 0.1 eV, is highest (0.43) at −0.20 eV. Within 1.5 eV of the Fermi level it is lowest (0.22) at +0.95 eV.", "The rest of the states lies in shells that aren't named, such as most elements' outer s, or in no orbital, as between the atoms. At the Fermi level it is so large that the named shells are a poor description. Most metals' empty p shells aren't projected on, so their neighbours' counts and shares take in part of that weight."]}, "run_times": {"this_property": ["Our DFT code, r²SCAN single point with density of states, 2 runs (19 atoms, 5×5×5 k-mesh, 10×10×10 k-mesh for the density of states): 68 to 79 s each on 16 vCPUs (Intel Xeon).", "Of these, the runs added for the analysis of the shells (methods run: r²SCAN) used 21 vCPU-minutes.", "Of these, the runs added for the analysis of the Fermi level (methods run: r²SCAN) used 18 vCPU-minutes.", "A calculation may also rest on runs that weren't added for it."]}}